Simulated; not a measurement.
{"formula": "K2ZrSi3O9", "space_group": "P6_3/m", "property": "point defect", "of": {"defect": "Si vacancy"}, "method": {"name": "r²SCAN supercell at one k-point, searched from several starting structures in PBEsol, corrected for its size, and set against HSE06's band edges", "program": "VASP 6.6.1, with our DFT code for the band edges and the permittivity, and pydefect 0.10.1 for the correction"}, "notes": ["Charges from +2 to −4 were calculated, in a supercell of 90 atoms whose images lie 10.2 Å apart. There, at one mean-value k-point, away from Γ, VASP relaxed 56 defect structures with PBEsol, and then, with r²SCAN, the best at each charge that the defect held. A relaxation stops, often at its first step in the second functional, once it is predicted to gain under 4 meV more in the first or 8 meV in the second, and that gain is counted. One that runs out of steps may have up to 50 meV left. The size correction (after Kumagai and Oba) uses a static permittivity of 8.8 to 9.4 by axis.", "Each charge's spin was chosen at a k-point that splits degenerate levels, and in PBEsol unless another came close there, so a higher one may be the true one. Only the nearest neighbours are listed, so longer bonds may be left out.", "The remaining notes are on the crystal's structure and ground state.", "The gap in r²SCAN is typically 20 to 30% too narrow, by our tests."], "caution": "Some of these results are doubtful; see the notes after them.", "structure": {"cell": {"a": 6.927, "c": 10.242}, "sites": [["K", "4f", "1/3", "2/3", 0.0547], ["Zr", "2b", 0, 0, 0], ["Si", "6h", 0.3859, 0.1241, 0.25], ["O", "6h", 0.4841, 0.3949, 0.25], ["O", "12i", 0.0161, 0.7611, 0.6167]], "relaxed_in": "r²SCAN", "starting_structure": "a measured one from the Crystallography Open Database"}, "values": {"stable_charges": null, "transition_levels": null, "formation_energy_with_fermi_level_at_valence_band_top_eV": null, "formation_energy_with_fermi_level_in_mid_gap_eV": null}, "ground_state": {"method": "r²SCAN", "program": "our DFT code", "energy_above_hull_meV_per_atom": 0, "magnetic_order": "none"}, "notes_on_the_results": {"notes": ["The band edges are HSE06's, by our DFT code, 6.7 eV apart. Aligned by the mean electrostatic potential, HSE06's valence-band top lies 0.81 eV below r²SCAN's, and its conduction-band bottom 0.24 eV above r²SCAN's, whose gap is 5.63 eV with the supercell's settings. Unless it is said below, a deep level stays put while those edges move, so its depth changes by that edge's shift.", "The defect's levels aren't settled, since at a charge of −2 a run didn't finish or didn't settle.", "The study goes on without counting those runs of the defect, so none of the numbers below is settled. As the Fermi level rises through the gap, the defect's charge goes from +2 to +1, then 0, then −1, then −2, then −3, then −4. (+2/+1) lies 1.55 eV above the valence-band top and 5.13 eV below the conduction-band bottom. (+1/0) lies 2.02 eV above the valence-band top and 4.66 eV below the conduction-band bottom. (0/−1) lies 3.05 eV above the valence-band top and 3.62 eV below the conduction-band bottom. (−1/−2) lies 3.26 eV above the valence-band top and 3.42 eV below the conduction-band bottom. (−2/−3) isn't settled: it comes out 3.43 eV above the valence-band top and 3.25 eV below the conduction-band bottom, but would move towards the trapped hole's level by as much as that one is too deep. The crossing (−2/−4) doesn't depend on that, and lies 3.97 eV above the valence-band top. (−3/−4) lies 4.51 eV above the valence-band top and 2.17 eV below the conduction-band bottom: its hole traps itself on a single O (one with 2 K and 1 Si neighbours). That comes from the closed shell's own orbital, counted from the band edge, which avoids the self-interaction that spreads such a carrier. This level moves with that edge, so HSE06's shift is no part of its depth.", "At a charge of −4, one O atom nearby moves 1.0 Å away from the site, and then has 1 Si at 1.57 Å, while 2 other O atoms move 0.8 Å. At a charge of −2, its 4 nearest O (at first 1.60 to 1.65 Å away) move by up to 0.6 Å outwards and 0.1 Å inwards, and two O have formed a bond of 1.43 Å. At a charge of −1, with one unpaired electron and 91% of the atoms' spin on two O, its 4 nearest O (at first 1.60 to 1.65 Å away) move by up to 0.5 Å outwards and 0.2 Å inwards, and two O have formed a bond of 1.33 Å. At a charge of 0, with two unpaired electrons and 73% of the atoms' spin on two O, one O atom nearby moves 1.7 Å, into the empty site, and then has 1 O at 1.29 Å. At a charge of +1, with one unpaired electron and 76% of the atoms' spin on two O, one O atom nearby moves 1.8 Å, into the empty site, and then has 2 O at 1.36 to 1.48 Å. At a charge of −3 the defect has the trapped hole. 80% of its orbital is on one O. The O's bond to Si, of 1.56 Å, lengthens by 0.09 Å, and its 2 bonds to K, of 2.63 Å, lengthen by 0.15 Å.", "Formation energy, not settled: 5.72 eV with the Fermi level in mid-gap (2.53 eV at the valence-band top and −6.37 eV at the conduction-band bottom), under the conditions of growth that favour the defect most, with a chemical potential, counted from the element at 0 K, of −7.09 eV for Si, in equilibrium with O₂ gas at 1000 K and 1 bar and solid K₂ZrSi₂O₇ from the Materials Project. Under the conditions that favour it least, it costs 7.09 eV more. Where the energy is below zero, the defect would form until it had moved the Fermi level.", "At a charge of −1 the defect can capture an electron from the conduction-band bottom, which frees 3.42 eV. Its luminescence isn't settled, since its levels aren't, so these numbers are only for information. The atoms then move, by 3.2 amu^½ Å in mass-weighted distance, and give 1.76 eV to phonons, so the emission peaks at 1.66 eV. Of that relaxation, 0.47 eV is the correction for the cell's size, mostly for the ions' polarisation beyond it. The motion and its forces are only those within the cell. By the forces that set off that motion, the phonons' mean energy is 84 meV, and so the Huang–Rhys factor is 21. That makes the band 0.91 eV wide at half its height in the cold, and 0.94 eV at 300 K. The two states' parabolas cross 0.39 eV up, which is the classical barrier to capture without light. Any error in HSE06's gap passes into these energies.", "At a charge of −2 at least one starting structure didn't settle, or rearranged the whole cell, and is left out. At a charge of −2 or above, the vacancy's holes can bond the anions around it in many ways. So further starting structures brought those anions together, or moved one towards the empty site. The most promising new structures, if any, were also relaxed in r²SCAN, and count where it finds them clearly lower. A still lower one isn't ruled out."], "on_the_method": {"known_error": "This sort of defect wasn't checked systematically, but donors' levels deeper than 0.1 eV were 0.4 eV from measured ones on average, and anion vacancies' 0.6 eV; formation energies were 0.5 eV off for Schottky and Frenkel pairs, nearly all in halides, and a like calculation of neutral oxygen vacancies was 0.8 eV off."}}, "run_times": {"this_property": ["Our DFT code, r²SCAN single point (30 atoms, 48 k-points): 14 s on 4 vCPUs (Intel Xeon 6975P-C).", "Our DFT code, HSE06 single point with band energies (30 atoms, 18 k-points, bands at 1 k-point): 97 s on 16 vCPUs (Intel Xeon).", "Our DFT code, r²SCAN single point with band energies (30 atoms, 75 k-points, bands at 4 k-points): 9 s on 16 vCPUs (Intel Xeon).", "Our DFT code, r²SCAN DFPT Γ-point phonons, permittivity and Born charges with their ground state (30 atoms, 48 k-points, further k-points of its own for the field's response): 2.6 min on 16 vCPUs (Intel Xeon).", "pydefect, finite-size charge corrections, 59 runs: 2 to 5 s each on 4 vCPUs, summing to 2.6 min.", "Its runs, timed or not, include those on the perfect crystal, and any on an element, but not those behind its hull of competing phases."]}}